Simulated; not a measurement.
{"property": "how strain changes a hop's barrier", "host": "rock-salt MgO", "formula": "MgO", "defect": "Cl on a site of O paired with a vacancy of O", "symbol": "Cl_O–v_O", "method": "Plane-wave PAW DFT, in a supercell of 160 sites with one k-point away from Γ, Gaussian smearing of 0.01 eV and no symmetry, at 0 K and without vibrations, dispersion or spin–orbit coupling. The starts are the lowest form and the highest saddle of the lowest path for long-range travel that a search with elastic bands had found in r²SCAN, without strain and with an older build. That path keeps the vacancy within 4.3 Å of the guest. r²SCAN relaxed the atoms to 0.005 eV/Å without strain, and to 0.01 at each strain of the series. The saddle, to twice those forces, came from a minimum-mode search that tested its curvature and order once but not its ends, and was mostly followed by relaxations across that mode and our own Newton steps along it. HSE06 and PBEsol each moved the atoms again, without strain. Each method has its own lattice and elastic constants, and its cutoff's middle is 570 eV in r²SCAN, 510 eV in HSE06 and 510 eV in PBEsol. Each relaxed cell was searched for lower electronic states. A strained one starts from the unstrained structure and magnetic order, so another form may come lower under strain. Dipoles come from the stress less the perfect supercell's, averaged over the defect's own symmetry. Charged formation energies have Kumagai and Oba's correction, with r²SCAN's static permittivity and its slope in the strain. Their dipoles take the band edge's own slope, in place of the program's estimated offset. A barrier is a plain difference of energies.", "known_error": "This kind missed its check against measurements. The main methods missed five measured migration volumes, all small, by 93% of their mean size on average. Only one was in a host with a gap, germanium, where r²SCAN has the right sign but over twice the size. No saddle's anisotropy was checked. A migration volume can depend on the supercell's size, mostly in oxides and Ge. In r²SCAN a larger supercell changed 13 of 77 migration volumes by over 10% and 0.5 Å³, with a median of 19% among those. Ten of them were among the 32 in oxides, and two among the five in Ge.", "definitions": "Strain and stress are positive in tension. The conventional cell's a lies along x and its b in the plane of x and y, and tensors are listed as xx, yy, zz, yz, xz and xy. The elastic dipole is minus the formation energy's slope in the strain, with the atoms' chemical potentials fixed. The relaxation volume is that energy's slope in the pressure, where 1 Å³ is 6.24 meV/GPa. It's the crystal's change of volume at a fixed number of sites. An atom's listed neighbours are only its nearest, and may leave out bonds that are over about a tenth longer. So these volumes and the series leave out the new site that a vacancy's atom may take elsewhere, which its formation volume and enthalpy would include. A charged defect's values depend on where its electrons go, and have the Fermi level tied to the valence band's top unless they name the conduction band. Where a strain splits either edge, dipoles and slopes take its mean. The barrier is the saddle's energy over the lowest form's, which needn't lie beside it, and leaves out the defect's formation. The migration dipole is the saddle's less the mean over the lowest form's orientations, and a positive migration volume means that pressure raises the barrier. Under biaxial strain the crystal is a film on the named plane with a free face, and under uniaxial stress a bar along the named direction with free sides, both by linear elasticity. Slopes are for the printed orientation under each equivalent plane or direction. The series takes at each sign the one that lowers the energy most, as if the defect could turn, and does so for the form and the saddle separately, so it gives the easiest copy of this hop, which needn't be enough for long-range travel. The barrier's slopes hold only while a strain splits the lowest form's orientations by less than kT.", "notes": ["In HSE06 this pair's lowest form lies above its separated parts, so it isn't bound.", "Another saddle on the path lay within 0.15 eV of this one, and could become the highest under strain.", "This charge needn't be the stable one at a given Fermi level.", "The test that the saddle is of first order didn't settle."], "host_crystal": {"space_group": "Fm-3m", "a_b_c_Å": {"r²SCAN": [4.204, 4.204, 4.204], "HSE06": [4.202, 4.202, 4.202], "PBEsol": [4.215, 4.215, 4.215]}, "volume_per_atom_Å3": {"r²SCAN": 9.29, "HSE06": 9.27, "PBEsol": 9.36}, "bulk_modulus_GPa": {"r²SCAN": 167, "HSE06": 167, "PBEsol": 157}, "elastic_constants_in_r²SCAN_GPa": {"C11": 310, "C12": 95, "C44": 157}, "band_gap_eV": {"r²SCAN": 5.69, "HSE06": 6.55, "PBEsol": 4.62}, "gap_under_pressure_meV_per_GPa": {"r²SCAN": 61.2, "HSE06": 64.5, "PBEsol": 61.0}}, "lowest_form": {"charge": 3, "net_spin_μB": 0, "structure_in_r²SCAN": {"point_group_within_0.1_Å": "mm2", "in_words": "One Cl has 6 Mg at 2.31 to 2.39 Å, and lies on a site of O, which in the perfect crystal has 6 neighbours at a mean 2.10 Å. A site of O, which in the perfect crystal has 6 neighbours at a mean 2.10 Å, is empty, with 6 Mg at 2.29 to 2.37 Å from its middle. The host's other largest moves are Mg by 0.36 Å and Mg by 0.36 Å.", "nearest_atoms_Å": ["Cl -1.02 -1.02 0.00", "Mg 1.02 1.02 -2.29", "Mg 1.02 1.02 2.29", "Mg -1.33 1.27 0.00", "Mg 1.27 -1.34 0.00", "Mg 1.03 3.34 0.00", "Mg -1.09 -1.10 -2.31", "Mg -1.09 -1.10 2.31", "Mg 3.33 1.03 0.00", "Mg -3.40 -1.10 0.00", "Mg -1.10 -3.40 0.00"]}, "Bader_charges_and_volumes_in_r²SCAN": "Cl -0.96 e and 19.6 Å³; the perfect host's Mg +1.74 e and 4.4 Å³; the perfect host's O -1.74 e and 14.1 Å³", "elastic_dipole_eV": {"r²SCAN": [25.0, 25.0, 23.7, 0.0, 0.0, -1.9], "HSE06": [24.4, 24.4, 23.2, 0.0, 0.0, -1.9], "PBEsol": [23.8, 23.8, 22.6, 0.0, 0.0, -1.8]}, "relaxation_volume_Å3": {"r²SCAN": 23.6, "HSE06": 23.1, "PBEsol": 23.9}, "relaxation_volume_with_the_Fermi_level_at_the_conduction_band_Å3": {"r²SCAN": 53.0, "HSE06": 54.1, "PBEsol": 53.2}}, "saddle": {"charge": 3, "net_spin_μB": 0, "structure_in_r²SCAN": {"point_group_within_0.1_Å": "mmm", "in_words": "One Cl lies between the sites, with 2 Mg at 2.11 Å. One Mg has 2 O at 1.85 Å, 1 Cl at 2.11 Å, 2 O at 2.22 to 2.23 Å and 1 Mg at 2.56 Å, and lies 0.62 Å from a site of Mg, which in the perfect crystal has 6 neighbours at a mean 2.10 Å. A site of O, which in the perfect crystal has 6 neighbours at a mean 2.10 Å, is empty, with 4 Mg at 2.27 to 2.31 Å and 2 Mg at 2.58 Å from its middle. A site of O, which in the perfect crystal has 6 neighbours at a mean 2.10 Å, is empty, with 4 Mg at 2.27 to 2.31 Å and 2 Mg at 2.57 to 2.58 Å from its middle. The host's other largest moves are Mg by 0.62 Å.", "nearest_atoms_Å": ["Mg 0.01 -1.12 -1.12", "Cl 0.00 0.37 0.37", "O 0.00 -0.67 -2.91", "O 0.00 -2.91 -0.67", "Mg -0.01 1.86 1.86", "O 2.15 -0.74 -0.73", "O -2.16 -0.74 -0.74", "Mg -2.27 1.40 -0.66", "Mg -2.27 -0.66 1.39", "Mg 2.26 -0.66 1.40", "Mg 2.26 1.40 -0.65", "Mg -0.01 -0.67 3.72", "Mg 0.00 3.73 -0.68", "Mg 0.00 1.42 -2.98", "Mg -0.01 -2.99 1.42", "Mg 0.00 -2.92 -2.93"]}, "Bader_charges_and_volumes_in_r²SCAN": "Cl -0.96 e and 23.0 Å³; Mg +1.71 e and 4.4 Å³", "elastic_dipole_eV": {"r²SCAN": [26.6, 31.1, 31.1, 10.8, 0.0, 0.0], "HSE06": [26.1, 30.5, 30.5, 10.6, 0.0, 0.0], "PBEsol": [25.1, 29.9, 29.9, 10.1, 0.0, 0.0]}, "relaxation_volume_Å3": {"r²SCAN": 28.5, "HSE06": 27.9, "PBEsol": 28.8}, "relaxation_volume_with_the_Fermi_level_at_the_conduction_band_Å3": {"r²SCAN": 57.9, "HSE06": 58.9, "PBEsol": 58.1}}, "hop": {"largest_moves_between_its_ends": "Cl by (0.0, -2.0, 2.0) Å", "barrier_eV": {"r²SCAN": 2.19, "HSE06": 2.11, "PBEsol": 2.05}, "migration_dipole_eV": {"r²SCAN": [2.0, 6.6, 6.6, 10.8, 0.0, 0.0], "HSE06": [2.1, 6.5, 6.5, 10.6, 0.0, 0.0], "PBEsol": [1.6, 6.4, 6.4, 10.1, 0.0, 0.0]}, "migration_volume_Å3": {"r²SCAN": 4.9, "HSE06": 4.8, "PBEsol": 4.9}, "slopes_of_the_barrier": {"meV_per_%_of_biaxial_strain": {"(0 0 1), (0 1 0)": {"r²SCAN": -46, "HSE06": -44, "PBEsol": -41}, "(1 0 0)": {"r²SCAN": -120, "HSE06": -116, "PBEsol": -119}}, "meV_per_%_of_strain_under_uniaxial_stress": {"[1 1 0], [1 -1 0], [1 0 -1], [1 0 1]": {"r²SCAN": -22, "HSE06": -21, "PBEsol": -19}, "[0 1 1]": {"r²SCAN": -170, "HSE06": -167, "PBEsol": -163}, "[0 1 -1]": {"r²SCAN": 56, "HSE06": 56, "PBEsol": 51}}}, "classical_rates_with_an_assumed_prefactor_of_1e13_per_s": {"at_400_°C": {"log10_of_hops_per_s": {"r²SCAN": -3.4, "HSE06": -2.8, "PBEsol": -2.3}, "factor_at_1_GPa_of_pressure": {"r²SCAN": 0.59, "HSE06": 0.6, "PBEsol": 0.59}, "range_of_the_methods_in_decades": 1.1}}}, "agreement_of_the_methods": "Each of the defect's volumes and slopes has 3 methods. Of the 10 that aren't close to zero, they agree on every sign, and their range is a median 3% of the largest size.", "series_in_r²SCAN": {"hydrostatic_pressure": {"volume_change_%": [-1.5, 0.0, 1.5], "pressure_GPa": [2.58, 0.0, -2.42], "lowest_form": {"mean_distance_from_Cl_to_its_6_nearest_Mg_Å": [2.325, 2.338, 2.352], "mean_distance_from_an_empty_site_of_O_to_its_neighbours_Å": [2.31, 2.326, 2.342]}, "saddle": {"mean_distance_from_Cl_to_its_2_nearest_Mg_Å": [2.096, 2.106, 2.116], "mean_distance_from_an_empty_site_of_O_to_its_neighbours_less_any_that_has_left_its_site_Å": [2.368, 2.383, 2.398]}, "barrier_eV": [2.267, 2.19, 2.114]}, "biaxial_strain_on_(0 0 1)_unless_another_is_named": {"strain_%": [-2.0, -1.0, 0.0, 1.0, 2.0], "stress_GPa": [-7.88, -3.7, 0.0, 3.26, 6.12], "volume_change_per_unit_strain": 1.39, "lowest_form": {"plane": ["(0 1 0)", "(0 1 0)", null, "(0 0 1)", "(0 0 1)"], "mean_distance_from_Cl_to_its_6_nearest_Mg_Å": [2.316, 2.327, 2.338, 2.352, 2.365], "mean_distance_from_an_empty_site_of_O_to_its_neighbours_Å": [2.297, 2.311, 2.326, 2.34, 2.355]}, "saddle": {"plane": ["(0 0 1)", "(0 0 1)", null, "(1 0 0)", "(1 0 0)"], "mean_distance_from_Cl_to_its_2_nearest_Mg_Å": [2.099, 2.102, 2.106, 2.125, 2.144], "mean_distance_from_an_empty_site_of_O_to_its_neighbours_less_any_that_has_left_its_site_Å": [2.354, 2.368, 2.383, 2.395, 2.407]}, "barrier_eV": [2.256, 2.236, 2.19, 2.086, 1.983]}, "uniaxial_stress_along_[1 1 0]_unless_another_is_named": {"strain_%": [-1.0, 0.0, 1.0], "stress_GPa": [-3.4, 0.0, 3.19], "volume_change_per_unit_strain": 0.66, "lowest_form": {"direction": ["[1 1 0]", null, "[1 -1 0]"], "mean_distance_from_Cl_to_its_6_nearest_Mg_Å": [2.334, 2.338, 2.347], "mean_distance_from_an_empty_site_of_O_to_its_neighbours_Å": [2.32, 2.326, 2.334]}, "saddle": {"direction": ["[0 1 -1]", null, "[0 1 1]"], "mean_distance_from_Cl_to_its_2_nearest_Mg_Å": [2.102, 2.106, 2.119], "mean_distance_from_an_empty_site_of_O_to_its_neighbours_less_any_that_has_left_its_site_Å": [2.376, 2.383, 2.388]}, "barrier_eV": [2.147, 2.19, 2.05]}}, "run_times": ["r²SCAN relaxation and search for lower states of the perfect supercell, in the DFT code (160 atoms): 104 s on 8 vCPUs (AMD EPYC).", "r²SCAN relaxation and search for lower states, in the DFT code (159 atoms): 175 s on 8 vCPUs (Intel Xeon).", "r²SCAN relaxations and searches for lower states under strain of the perfect supercell, in the DFT code, 8 runs (160 atoms): 140 to 324 s each on 8 vCPUs (AMD EPYC).", "r²SCAN relaxations and searches for lower states under strain, in the DFT code (159 atoms): 2,119 s on 8 vCPUs (Intel Xeon).", "r²SCAN saddle search and search for lower states, in the DFT code (159 atoms): 1,464 s on 8 vCPUs (Intel Xeon).", "r²SCAN saddle searches and searches for lower states under strain, in the DFT code (159 atoms): 800 s on 8 vCPUs (AMD EPYC).", "HSE06 relaxation and search for lower states of the perfect supercell, in the DFT code (160 atoms): 27 s on one H100.", "HSE06 relaxation and search for lower states, in the DFT code (159 atoms): 22 s on one H200.", "HSE06 saddle search and search for lower states, in the DFT code (159 atoms): 22 s on one H200.", "PBEsol relaxation and search for lower states of the perfect supercell, in the DFT code (160 atoms): 60 s on 8 vCPUs (AMD EPYC).", "PBEsol relaxation and search for lower states, in the DFT code (159 atoms): 108 s on 8 vCPUs (AMD EPYC).", "PBEsol saddle search and search for lower states, in the DFT code (159 atoms): 74 s on 8 vCPUs (AMD EPYC)."]}